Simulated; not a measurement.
{"formula": "Sc5Te3", "space_group": "P6_3/mcm", "property": "electric field gradients and quadrupole couplings", "method": {"name": "r²SCAN", "program": "dft", "known_error": "In our tests on 74 crystals, none a known magnet or with a U, 83 quadrupole couplings lay typically 10% from the measured ones, but small ones can be far off, and in four salts with nearly degenerate d orbitals Fe's Mössbauer splittings were mostly 1.6 to 3 times too large."}, "notes": ["The gradients are for atoms at rest. Vzz is the tensor's principal value of largest size. A coupling is the size of eQVzz/h, for the isotope's tabulated quadrupole moment Q (Stone, IAEA, INDC(NDS)-0833, 2021). A site's number counts its element's sites in the structure's order.", "Spin–orbit coupling is left out, which can move the gradients at and beside Te. In our tests it moved some heavy elements' by next to nothing, and Bi's in Bi₂Se₃ by over half."], "caution": "Some of these results are doubtful; see the notes after them.", "structure": {"cell": {"a": 8.519, "c": 5.79}, "sites": [["Sc", "4d", "1/3", "2/3", 0], ["Sc", "6g", 0.2578, 0, 0.25], ["Te", "6g", 0.6191, 0, 0.25]], "relaxed_in": "r²SCAN", "starting_structure": "a calculated one from the Alexandria database"}, "values": {"sites": {"Sc1": {"Vzz_1e21_V_per_m2": 0.73, "asymmetry": 0.0, "Vzz_axis": "along c (towards a neighbouring Sc)", "isotope": "45Sc", "quadrupole_coupling_size_MHz": 3.88, "highest_NQR_line_MHz": 0.832}, "Sc2": {"Vzz_1e21_V_per_m2": -2.44, "asymmetry": 0.53, "Vzz_axis": "at right angles to c (towards a neighbouring Te)", "isotope": "45Sc", "quadrupole_coupling_size_MHz": 13.0, "highest_NQR_line_MHz": 2.7}, "Te": {"Vzz_1e21_V_per_m2": 2.04, "asymmetry": 0.08}}}, "ground_state": {"method": "r²SCAN", "program": "dft", "energy_above_hull_meV_per_atom": 110, "magnetic_order": "antiferromagnetic"}, "notes_on_the_results": {"notes": ["At Sc1, a coarser mesh of k-points changes the gradient by 9%.", "At Te, a coarser mesh of k-points may change the gradient by up to a quarter, or by 0.04 × 10²¹ V/m² where it is small.", "The gradients are those of the magnetic state, whose order, uneven filling of the orbitals or slight distortion can give a site a gradient or an asymmetry that the structure's symmetry forbids. Where it makes a site's atoms differ, the largest is given. Vzz runs from +1.43 to +2.04 at Te. An NQR line leaves out the hyperfine field of that order, which would split it.", "The remaining notes are on the crystal's structure and ground state.", "Only some starts reach its moments, and DFT often gives such a metal moments that the real one lacks, so this one's may not be real."]}, "run_times": {"this_property": ["r²SCAN single point with electric field gradients, 2 runs (32 atoms, spin-polarised): 77 s (180 k-points) and 1.7 min (100 k-points) on 16 vCPUs (AMD EPYC)."]}}